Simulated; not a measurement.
{"formula": "Cu(SCN)2", "space_group": "P-1", "property": "phonon spectrum", "method": {"name": "harmonic phonons by finite displacements in r²SCAN+rVV10", "program": "The DFT code for the forces and phonopy 4.13 for the interpolation, with our own scripts for the force constants and sums", "known_error": "In our tests of r²SCAN on magnetic insulators, mostly with a U, the highest optical frequency at Γ, without any longitudinal shift, was typically 1% from the measured one and at worst 35% (17 crystals), and the entropy, which lacks the spins' part, up to 22% too low (4)."}, "notes": ["The force constants are from frozen waves at 8 distinct wavevectors, on a superlattice that is at least 7 Å across.", "The LO–TO splitting is from Born charges and ε∞ found by perturbation theory with PBEsol+U, on the crystal as relaxed in PBEsol+U, with a U of 7 eV on Cu, so the longitudinal modes and the highest frequency are less sure than the rest.", "The optical frequencies at Γ are without the shift of the longitudinal modes.", "The sums over the modes are given whether or not the crystal survives to each temperature, and leave out anharmonicity, thermal expansion and the spins' part.", "An instability between the calculated wavevectors could be missed, as could a weak one to a uniform strain.", "The Debye temperature is that of a Debye spectrum with the same mean frequency, and can lie far from the usual one, which rests on the sound waves.", "The dispersion's lines are in the reciprocal axes of the conventional cell, and run from Γ up to the wave that doubles the primitive cell. A point with * is interpolated, which is least sure for the lowest branches, and can make a real mode imaginary. At ζ = 0 the longitudinal modes have their shift for that direction. On a superlattice under 10 Å across, a low mode with * can be off by half or more, as one was in our test of HfVGe.", "Wavevectors q are in the reciprocal axes of the conventional cell.", "The remaining notes are on the crystal's structure and ground state.", "Without a U, the gap in r²SCAN+rVV10 of a compound with moments on an open d shell can be several times too narrow.", "r²SCAN+rVV10 can choose the wrong magnetic order, or give one to a crystal that really has none."], "caution": "Some of these results are doubtful; see the notes after them.", "values": {"has_imaginary_modes": false, "highest_frequency_cm-1": 2190, "optical_frequencies_at_gamma_cm-1": [68, 90, 152, 171, 172, 176, 186, 252, 275, 350, 434, 435, 477, 482, 845, 849, 2156, 2159], "highest_longitudinal_frequency_at_gamma_cm-1": 2183, "frequencies_at_zone_boundary_cm-1": {"q = (0, 0, 1/2)": [22, 34, 56, 78, 79, 151, 165, 171, 181, 195, 246, 269, 352, 431, 438, 478, 480, 845, 849, 2151, 2165], "q = (1/2, 1/2, 1/2)": [43, 65, 86, 109, 136, 140, 160, 186, 206, 245, 262, 268, 365, 438, 448, 455, 472, 826, 841, 2159, 2162], "q = (1/2, 1/2, 0)": [48, 83, 94, 98, 143, 146, 164, 185, 208, 241, 254, 267, 366, 434, 450, 452, 479, 826, 841, 2157, 2163], "q = (0, 1/2, 1/2)": [49, 67, 70, 88, 125, 152, 155, 180, 202, 238, 257, 265, 368, 431, 435, 450, 480, 827, 843, 2176, 2183], "q = (1/2, 0, 1/2)": [49, 58, 71, 81, 123, 143, 174, 179, 188, 207, 257, 273, 353, 430, 442, 478, 485, 842, 844, 2154, 2158], "q = (0, 1/2, 0)": [50, 60, 71, 84, 124, 137, 154, 183, 208, 244, 260, 265, 370, 431, 435, 457, 470, 827, 843, 2170, 2190], "q = (1/2, 0, 0)": [54, 61, 76, 104, 116, 144, 171, 183, 193, 204, 252, 271, 354, 430, 444, 479, 483, 842, 843, 2155, 2157]}, "dispersion_cm-1": {"(ζ, 0, 0)": {"ζ = 0": [0, 0, 0, 86, 90, 152, 172, 176, 180, 187, 252, 275, 350, 435, 435, 477, 482, 845, 849, 2156, 2160], "ζ = 1/8*": [18, 19, 33, 88, 94, 150, 171, 177, 184, 189, 252, 275, 351, 433, 438, 477, 482, 843, 849, 2155, 2160], "ζ = 1/4*": [36, 38, 58, 96, 102, 147, 170, 178, 189, 196, 252, 273, 352, 431, 441, 478, 482, 841, 849, 2154, 2159], "ζ = 3/8*": [50, 54, 72, 102, 112, 145, 170, 181, 192, 202, 252, 272, 353, 430, 443, 479, 483, 840, 846, 2154, 2158], "ζ = 1/2": [54, 61, 76, 104, 116, 144, 171, 183, 193, 204, 252, 271, 354, 430, 444, 479, 483, 842, 843, 2155, 2157]}, "(0, ζ, 0)": {"ζ = 0": [0, 0, 0, 68, 90, 152, 171, 172, 176, 195, 252, 275, 354, 434, 435, 477, 482, 846, 849, 2156, 2180], "ζ = 1/8*": [14, 16, 60, 68, 89, 148, 167, 173, 185, 200, 251, 274, 356, 434, 435, 474, 480, 841, 850, 2158, 2181], "ζ = 1/4*": [29, 35, 69, 88, 108, 140, 156, 178, 202, 213, 252, 270, 363, 433, 435, 467, 476, 834, 849, 2164, 2185], "ζ = 3/8*": [44, 52, 71, 85, 129, 135, 150, 182, 207, 234, 258, 265, 368, 432, 435, 460, 472, 829, 845, 2168, 2189], "ζ = 1/2": [50, 60, 71, 84, 124, 137, 154, 183, 208, 244, 260, 265, 370, 431, 435, 457, 470, 827, 843, 2170, 2190]}, "(0, 0, ζ)": {"ζ = 0": [0, 0, 0, 69, 90, 152, 171, 172, 176, 187, 252, 275, 350, 434, 435, 477, 482, 845, 849, 2156, 2160], "ζ = 1/8*": [8, 13, 21, 69, 89, 152, 170, 172, 177, 189, 251, 274, 350, 433, 436, 477, 481, 845, 849, 2155, 2161], "ζ = 1/4*": [16, 23, 40, 70, 87, 152, 168, 171, 179, 192, 249, 272, 351, 432, 437, 477, 481, 845, 849, 2153, 2163], "ζ = 3/8*": [21, 31, 52, 74, 83, 151, 166, 171, 180, 194, 247, 270, 352, 432, 438, 478, 480, 845, 849, 2151, 2165], "ζ = 1/2": [22, 34, 56, 78, 79, 151, 165, 171, 181, 195, 246, 269, 352, 431, 438, 478, 480, 845, 849, 2151, 2165]}}, "density_of_states": {"bin_width_cm-1": 200, "percent_of_modes": [41, 21, 19, 0, 10, 0, 0, 0, 0, 0, 10]}, "mean_frequency_cm-1": 476, "mean_frequency_by_element_cm-1": {"Cu": 160, "C": 750, "N": 586, "S": 249}, "debye_temperature_of_the_mean_frequency_K": 913, "widest_gap_cm-1": 1299, "branch_groups": [{"branches": 12, "range_cm-1": [0, 276], "kinetic_energy_percent": {"S": 40, "N": 28, "Cu": 20, "C": 11}}, {"branches": 1, "range_cm-1": [350, 370], "kinetic_energy_percent": {"Cu": 51, "S": 26, "C": 16}}, {"branches": 4, "range_cm-1": [428, 485], "kinetic_energy_percent": {"C": 70, "N": 22}}, {"branches": 2, "range_cm-1": [826, 852], "kinetic_energy_percent": {"N": 40, "S": 34, "C": 25}}, {"branches": 2, "range_cm-1": [2151, 2190], "kinetic_energy_percent": {"C": 58, "N": 41}}], "zero_point_energy_meV_per_atom": 88.5, "vibrational_free_energy_meV_per_atom": {"50 K": 88, "100 K": 85, "200 K": 72, "298 K": 50, "600 K": -49, "1000 K": -233}, "vibrational_entropy_J_per_K_mol_atoms": {"50 K": 3.1, "100 K": 8.3, "200 K": 17.3, "298 K": 24.1, "600 K": 38.2, "1000 K": 49.6}, "isochoric_heat_capacity_J_per_K_mol_atoms": {"50 K": 5.1, "100 K": 10.1, "200 K": 15.7, "298 K": 18.4, "600 K": 21.6, "1000 K": 23.2}, "isochoric_specific_heat_at_298_K_J_per_g_K": 0.716, "mean_on_site_force_constant_N_per_m": {"Cu": 163, "C": 762, "N": 656, "S": 226}, "rms_displacement_along_one_axis_at_298_K_Å": {"Cu": 0.165, "C": 0.149, "N": 0.169, "S": 0.162}, "rms_displacement_along_one_axis_at_0_K_Å": {"Cu": 0.056, "C": 0.068, "N": 0.075, "S": 0.064}, "rms_displacement_by_axis_at_298_K_Å": {"Cu": {"a": 0.179, "b": 0.12, "c": 0.179}, "C": {"a": 0.159, "b": 0.123, "c": 0.156}, "N": {"a": 0.19, "b": 0.123, "c": 0.177}, "S": {"a": 0.179, "b": 0.128, "c": 0.165}}}, "structure": {"cell": {"a": 3.829, "b": 5.47, "c": 6.006, "alpha": 79.43, "beta": 85.27, "gamma": 71.05}, "sites": [["Cu", "1a", 0, 0, 0], ["C", "2i", 0.2268, 0.513, 0.7868], ["N", "2i", 0.1621, 0.7196, 0.8379], ["S", "2i", 0.3232, 0.2249, 0.7145]], "relaxed_in": "r²SCAN+rVV10", "starting_structure": "a measured one from the Crystallography Open Database"}, "ground_state": {"method": "r²SCAN+rVV10", "program": "dft", "energy_above_hull_meV_per_atom": 341, "magnetic_order": "antiferromagnetic"}, "notes_on_the_results": {"notes": ["The zone's boundary is listed only where a wave doubles the cell. The softest mode there has 36% of its kinetic energy on Cu, 35% on S, 16% on N and 13% on C, and moves the atoms mostly along b.", "The displacements are rough, since they rest on long waves that slide layers, chains or molecules past one another.", "The forces are those of its calculated antiferromagnetic order at 0 K."]}, "run_times": {"this_property": ["r²SCAN+rVV10 single point, 109 runs (spin-polarised): from 21 s (14 atoms, 288 k-points) to 2.4 min (28 atoms, 144 k-points) on 16 vCPUs, summing to 78 min.", "PBEsol+U single point, 4 runs (14 atoms, spin-polarised): from 13 s (24 k-points, light settings) to 20 s (36 k-points) on 4 vCPUs (AMD EPYC), summing to 61 s.", "PBEsol+U single point (14 atoms, 192 k-points, spin-polarised): 22 s on 16 vCPUs (AMD EPYC).", "PBEsol+U search for the lowest filling of the orbitals, 2 runs (14 atoms, 12 k-points, spin-polarised, light settings): 7 to 10 s each on 4 vCPUs (AMD EPYC).", "PBEsol+U relaxation, 3 runs (14 atoms, spin-polarised): from 16 s (168 k-points, 2 steps) to 41 s (96 k-points, 14 steps) on 16 vCPUs (AMD EPYC), summing to 80 s.", "PBEsol+U single point with band energies, 3 runs (14 atoms, 168 k-points, spin-polarised): from 13 s (bands at 29 k-points) to 24 s (bands at 246 k-points) on 16 vCPUs (AMD EPYC), summing to 52 s.", "PBEsol+U DFPT permittivity and Born charges with their ground state (14 atoms, 168 k-points, 384-point k-mesh for the field's response in a reduced basis, 960-point k-mesh for the sum of the electric susceptibility, spin-polarised): 7.0 min on 16 vCPUs (AMD EPYC).", "phonopy, phonon spectrum and thermal properties from given force constants (7 atoms): 2 s on 4 vCPUs (AMD EPYC).", "phonopy, phonon density of states from given force constants (7 atoms): 3 s on 4 vCPUs (AMD EPYC).", "phonopy, phonon dispersion from given force constants (7 atoms): 2 s on 4 vCPUs (AMD EPYC).", "Together these used 23 vCPU-hours."]}}